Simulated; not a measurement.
{"defect": "a dangling bond on N, backed by two Al and one Ga", "passivant": "Cl", "place": "1.0 Å into the Al₀.₂₅Ga₀.₇₅N from interface 2, the N face, (000-1), of Al₀.₂₅Ga₀.₇₅N under Si₃N₄", "stack": "Si₃N₄ on the polar faces of Al₀.₂₅Ga₀.₇₅N", "series": ["one dangling bond's passivants (at H162, a dangling bond on N, backed by two Al and one Ga) in a stack of Si₃N₄ on the polar faces of Al₀.₂₅Ga₀.₇₅N, by the passivant", "Cl on the dangling bonds in a stack of Si₃N₄ on the polar faces of Al₀.₂₅Ga₀.₇₅N"], "model": "The clean cell has 292 atoms and is 11.5 × 11.5 Å in the plane. It repeats 12 Å of Al₀.₂₅Ga₀.₇₅N and 11 Å of amorphous Si₃N₄, with no vacuum. In the plane the Al₀.₂₅Ga₀.₇₅N has r²SCAN's lattice constant of GaN (a = 3.184 Å). About a quarter of each plane's cations are Al, at random, but its band edges are an ordered alloy's. The film is one small network of about 3.0 g/cm³, which stands in for the glass. 10% of its atoms are H, which its band edges and permittivity leave out. Interface 1 has ten Ga–N and three Al–N bonds to the film. Interface 2 has seven N–Si bonds to the film, with three threefold N atoms left unbonded to it. Both faces' bonding was chosen by counting electrons, to fill every bond and to offset the crystal's polarisation. In r²SCAN the highest filled level, which lies mostly on N in the film, is 0.5 eV over the channel's valence edge. The cell has one twofold N atom, five fourfold N atoms and one fivefold Si atom. The cell has the bonds of a model of Si₃N₄ on the polar faces of GaN. That is one of 48 networks that were annealed by switching bonds under a model of springs, with 21 H atoms on chosen sorts of site. The learned potential PET-MAD relaxed the lowest, and r²SCAN chose among eight for a low energy, a clean gap, a small field in the channel and a usual density. The cell was aged until 47 anneals and pushes with PET-MAD proposed nothing that r²SCAN put 0.01 eV lower. r²SCAN then relaxed its atoms and its period. A real interface has many local structures, and this is only one.", "method": "Plane-wave PAW DFT in our DFT code, with waves that fade out about a cutoff of 510 eV and end at 561, the one k-point (¼, ¼, ¼) and 0.01 eV of Gaussian smearing. The meta-GGA r²SCAN and the screened hybrid HSE06 each relaxed all the atoms, at a fixed lattice. The learned potential PET-MAD, which knows no charge, relaxed 12 starts of the bare defect and 40 with the passivant, and proposed their forms. Rough neutral single points, and then the relaxed states' orbitals, suggested which charges could be stable with the Fermi level between about 0.0 and 4.9 eV on HSE06's scale below. No charge past ±4 was tried, nor past ±2 in a cell that differs from the clean one only by an O atom or an added H. r²SCAN relaxed the likeliest forms, and any that were built by rule, with the charge +1, 0 or −1 when bare and +2, +1, 0, −1, −2, −3 or −4 with the passivant. In each charge that the passivated one held, it also relaxed any new form among the lowest two that another learned potential found from those forms and 32 or more distortions. For the passivated defect that search had two rounds, whose starts and forms are counted together, repeats included. The second had more and other distortions, and handed up to twice as many forms to r²SCAN. HSE06 relaxed the lowest of them, and further starts. Each charge's lowest state was then solved again with a free spin and a search for lower electronic states. A charge counts only if it stays at the defect, and its periodic images are removed by this study's own solution of Komsa and Pasquarello's model for layered dielectrics. The single points are only of the charges that HSE06 holds. So small a cell can't show a shallow level. A layer's band edges are calculated apart, in the same functional on a k-mesh, and lined up by the potential at its inner atoms. They are the bulk material's, and lack a thin layer's confinement, though a monolayer's are those of the lone sheet. A crystal's have r²SCAN's shift from spin–orbit coupling, which nothing else has, and a glass's lie in the tails of its bands. No energy has vibrations or temperature.", "known_errors": "Against 10 measured activation energies of H₂'s reaction with dangling bonds and of the H's loss, with zero-point terms, HSE06 was 0.35 eV off on average (16% of their size). That missed our marks, but beat predicting no change between like cases. The others' mean misses were: HISS 0.36 eV (17%), r²SCAN 0.39 eV (18%). At the Si and Ge of a channel, its barriers counted from H₂ in the gas were on average 0.33 eV too low (21%), and its energies to free an H atom 0.48 eV too high (18%). Some of the measured barriers count from H₂ dissolved in the oxide, which could move that first error by 0.1 eV (6%) either way. Those are all in Si, SiGe, SiC or SiO₂, and no other material's, passivant's or step's energy was checked. r²SCAN's anharmonic X–H stretches were on average 2.6% from 12 measured ones, some of them on free surfaces. That failed our check, as it did no better between like cases than predicting no change. Against 10 measured levels of dangling bonds at Si and SiC under SiO₂, HSE06 was 0.58 eV off on average (28% of the gap). That failed our check, as it did no better between like cases than predicting no change. On Si its +1/0 levels were on average 0.31 eV too low (28%), and its 0/−1 levels 0.13 eV too high (12%). On SiC those of a C adatom over a second-layer C, which may not be the measured centre, were 2.01 eV too high (62%). On the hollow site, which was tried afterwards, its +1/0 level was 0.43 eV too low (13%), and its 0/−1 level 0.92 eV too high (28%). Against 46 measured levels of main-group defects in bulk crystals, placed in the middle of such stacks' channels, HSE06 gave a value for 43, and was 0.13 eV off on average (7% of the gap). That missed our marks, but beat predicting no change between like cases. Against 24 measured levels of transition metals placed likewise, HSE06 was 0.18 eV off on average (13% of the gap). That passed our check. Against 9 measured levels in insulators, which are less surely assigned, HSE06 gave a value for 7, and was 0.54 eV off on average (8% of the insulator's calculated gap), mostly too low. That missed our marks, but beat predicting no change between like cases. Against 36 measured valence offsets at insulators, HSE06 was 0.73 eV off on average (36% of their size), mostly too low. That missed our marks, but beat predicting no change between like cases. HSE06's isotropic hyperfine couplings were a median of 22% from 9 measured ones. That missed our marks, but beat predicting no change between like cases. This stack's HSE06 barrier for holes from Al₀.₂₅Ga₀.₇₅N into amorphous Si₃N₄, at its (0001) face, is 0.83 eV (19% of the latter layer's calculated gap) under one laboratory's measurement. This stack's HSE06 barrier for electrons from Al₀.₂₅Ga₀.₇₅N into amorphous Si₃N₄, at its (0001) face, is 0.70 eV (94%) over one laboratory's measurement. At the nitride's K centre (a dangling bond on Si with three N behind it), HSE06 had the neutral's spin on that Si, as measured, at 6 of 6 sites, and the measured negative U at 2 of 6 sites (with no value at 1). The mean of its two levels was 1.22 eV too low (27% of the gap). This is no independent check. A 4×4 k-mesh moved r²SCAN's formation energies of seven defects by up to 0.03 eV (about 1%) in a stack on Si that is 12 Å wide, and a Si vacancy's by 0.18 eV (about 5%) in one of 11 Å. The search for forms had one round unless the method says two, and it can miss a lower one, above all in a glass. After one round, a harder search put some charge over 0.1 eV lower in r²SCAN in 18 of 70 random defects, by 0.55 eV on average (19% of those formation energies) and up to 1.3. After two, a third round did so in 8 of 50 others, by 0.47 eV on average (23% of those formation energies) and up to 1.0. A state with fewer than two unpaired electrons had our DFT code's light search for lower electronic states, and its standard one lowered none of 180 such states. In 139 defects, VASP's r²SCAN levels on the same structures differed by 0.02 eV on average (0.8% of the first layer's HSE06 gap). In 73 cases drawn at random, a wider search from another seed found a passivated form over 0.1 eV lower in r²SCAN for 21, by up to 3.44 eV (74% of its binding energy). In 69 cases, VASP's r²SCAN binding energy on the same structures differed by 0.03 eV on average (0.5%).", "notes": ["The stack was built round an H atom at this site, so a larger passivant may have less room than one that was there as the insulator grew.", "In each charge the search preferred forms in which the passivant stays as a cap on that atom. One with other bonds can be lower.", "In HSE06's charge −1 the passivant has left the defect's own atoms, and bonds to Al22.", "In HSE06's charge −2 the passivant has left the defect's own atoms, and bonds to Si216.", "Where a charge has rebonded, that goes into its binding and reaction energies too.", "In HSE06 the valence band of amorphous Si₃N₄ reaches into the gap of Al₀.₂₅Ga₀.₇₅N, to 0.48 eV, so a level or a Fermi level under that lies in that band.", "With the passivant: In HSE06's charge −1 and −2 every held start rebonded, so that the defect left the site at which it was made, or spread into the glass. A level to a charge that stayed includes that rearrangement, which needn't be undone when the carrier returns.", "With the passivant: In charge −2 it lies 0.1 Å into the amorphous Si₃N₄ from interface 2, the N face, (000-1), of Al₀.₂₅Ga₀.₇₅N under Si₃N₄."], "conventions": "Edges, levels and orbitals count from each functional's own valence edge of Al₀.₂₅Ga₀.₇₅N, where that layer comes nearest to the bare defect. A built-in field makes that edge vary with depth, which moves any energy that changes the charge. A binding energy is what it takes to remove the passivant, and a reaction energy is negative where passivation gives energy off. An energy at an edge or at mid-gap has the Fermi level there in Al₀.₂₅Ga₀.₇₅N, and each defect in its lowest held charge. Atoms keep their numbers in the clean stack, added ones follow those, and z runs across the layers. Each near atom is at its periodic image nearest the defect, so a bond may cross the cell's edge. An IAO charge is an atom's charge in our DFT code's intrinsic atomic orbitals.", "band_edges_eV": {"HSE06": {"Al₀.₂₅Ga₀.₇₅N": {"valence": 0.0, "conduction": 3.72}, "amorphous Si₃N₄": {"valence": 0.48, "conduction": 4.92}}, "HISS": {"Al₀.₂₅Ga₀.₇₅N": {"valence": 0.0, "conduction": 4.6}, "amorphous Si₃N₄": {"valence": 0.43, "conduction": 5.71}}, "TASK": {"Al₀.₂₅Ga₀.₇₅N": {"valence": 0.0, "conduction": 3.68}, "amorphous Si₃N₄": {"valence": 0.56, "conduction": 5.07}}, "r²SCAN": {"Al₀.₂₅Ga₀.₇₅N": {"valence": 0.0, "conduction": 2.9}, "amorphous Si₃N₄": {"valence": 0.56, "conduction": 4.12}}, "G₀W₀ from HSE06, in the bulk crystal, on HSE06's scale, with no like correction to the defect's levels": {"known_error": "G₀W₀'s edges aren't shown to be better than the hybrids'. It has no vertex terms or vibrations, its gap of Si is 1.41 eV, or 26% over the 1.12 measured at room temperature, and a start from r²SCAN made seven crystals' gaps 6 to 15% narrower.", "Al₀.₂₅Ga₀.₇₅N": {"valence": -0.83, "conduction": 3.66}}}, "binding_energy_eV": {"against a free Cl atom": {"with both in charge 0": {"HSE06": 2.08, "HISS": 2.05, "r²SCAN": 2.14}, "with both in charge −1": {"HSE06": 0.62, "HISS": 0.7, "r²SCAN": 0.93}, "at the valence edge": {"HSE06": 2.08, "HISS": 2.05, "r²SCAN": 2.14}, "at mid-gap": {"HSE06": 1.66, "HISS": 1.64, "r²SCAN": 1.66}, "at the conduction edge": {"HSE06": 2.19, "HISS": 2.71, "r²SCAN": 2.1}}}, "reaction_energy_at_mid-gap_eV": {"exchanging atoms with Cl₂ molecules": {"HSE06": -0.35, "HISS": -0.44, "r²SCAN": -0.36}, "from HCl, giving off 1/2 H₂": {"HSE06": 0.63, "HISS": 0.58, "r²SCAN": 0.61}}, "effect on the gap of Al₀.₂₅Ga₀.₇₅N": {"bare, it has a deep level in the gap; with the passivant, it has a deep level in the gap, with a charge that has rebonded": ["HSE06", "HISS", "TASK", "r²SCAN"]}, "lowest_held_charges_as_the_Fermi_level_rises_through_that_gap": {"bare": {"HSE06": ["0", "−1"], "HISS": ["0", "−1"], "TASK": ["0", "−1"], "r²SCAN": ["0", "−1"]}, "passivated": {"HSE06": ["0", "−2"], "HISS": ["0", "−2"], "TASK": ["0", "−2"], "r²SCAN": ["0", "−2"]}}, "charge_transition_levels_eV": {"bare": {"0/−1": {"HSE06": 1.44, "HISS": 1.9, "TASK": 0.9, "r²SCAN": 0.96}}, "passivated": {"0/−1, which are never the lowest together in HSE06": {"HSE06": 2.9, "HISS": 3.25, "TASK": 2.29, "r²SCAN": 2.17}, "0/−2": {"HSE06": 2.52, "HISS": 2.92, "TASK": 2.06, "r²SCAN": 1.95}, "−1/−2, which are never the lowest together in HSE06": {"HSE06": 2.15, "HISS": 2.59, "TASK": 1.83, "r²SCAN": 1.74}}}, "agreement_of_the_functionals": {"spread_of_the_binding_energy_at_mid-gap": "0.02 eV, or 1% of HSE06's binding energy", "all_give_the_reaction_with_the_elements_one_sign": true}, "bare_at_mid-gap_in_HSE06": [{"charge": "−1", "net_spin_moment_mu_B": 0, "atoms": [{"atom": "N15", "bonds_angstrom": {"Al30": 1.801, "Al22": 1.813, "Ga29": 1.84}, "bond_angles_degrees": [114.8, 114.8, 115.8], "iao_charge": -1.07, "iao_charge_in_the_clean_stack": -0.94}], "largest_move_of_a_host_atom_angstrom": {"within 5 Å": 0.11, "beyond": 0.03}, "localised_orbitals": [{"eV": 1.1, "spin": "both", "filling": 1.0, "share_on_the_near_atoms": 0.77, "largest_shares": {"N15": 0.34, "N1": 0.29, "N173": 0.06}}], "included_correction_for_periodic_images_eV": 0.12}], "passivated_in_HSE06": [{"charge": "0", "net_spin_moment_mu_B": 0, "atoms": [{"atom": "Cl293", "bonds_angstrom": {"N15": 1.753}, "iao_charge": 0.16}, {"atom": "N15", "bonds_angstrom": {"Cl293": 1.753, "Al30": 1.92, "Al22": 1.936, "Ga29": 1.966}, "bond_angles_degrees": [93.5, 108.9, 110.1, 113.0, 113.4, 115.5], "iao_charge": -0.78, "iao_charge_in_the_clean_stack": -0.94}], "new_bonds_angstrom": {"N15–Cl293": 1.75}, "largest_move_of_a_host_atom_angstrom": {"within 5 Å": 0.22, "beyond": 0.06}, "localised_orbitals": [{"eV": 4.92, "spin": "both", "filling": 0.0, "share_on_the_near_atoms": 0.34, "largest_shares": {"Cl293": 0.13, "N15": 0.1, "Ga150": 0.04, "N135": 0.03}}, {"eV": 5.04, "spin": "both", "filling": 0.0, "share_on_the_near_atoms": 0.41, "largest_shares": {"Cl293": 0.14, "N15": 0.11, "Si221": 0.09, "N9": 0.04}}], "included_correction_for_periodic_images_eV": 0.0, "near_atoms_angstrom": {"N15": [-0.2, -0.08, 0.85], "Cl293": [0.2, 0.08, -0.85], "Al22": [1.57, 0.43, 1.44], "Al30": [-1.55, 1.22, 1.28], "Ga29": [-0.65, -1.94, 1.27], "H164": [2.85, -0.85, -0.2], "N1": [1.89, 2.12, 0.96], "N6": [2.81, -0.87, 0.82], "H176": [1.1, -1.39, -2.55], "N9": [-1.04, 2.89, 0.42], "N173": [-2.49, -0.95, -1.66], "H172": [0.59, 1.18, -3.02], "N14": [-3.32, 0.65, 0.95], "N171": [0.93, 0.33, -3.48], "N37": [1.56, 0.31, 3.32], "N45": [-1.57, 1.16, 3.19], "N175": [1.65, -2.24, -2.5], "N44": [-0.69, -1.93, 3.23], "Ga60": [-0.25, -0.13, 3.89]}}, {"charge": "−1", "net_spin_moment_mu_B": 1, "atoms": [{"atom": "Cl293", "bonds_angstrom": {"Al22": 2.56}, "iao_charge": -0.33}, {"atom": "N15", "bonds_angstrom": {"Al30": 1.833, "Al22": 1.865, "Ga29": 1.871}, "bond_angles_degrees": [117.3, 117.6, 123.2], "iao_charge": -0.83, "iao_charge_in_the_clean_stack": -0.94}], "new_bonds_angstrom": {"Al22–Cl293": 2.56}, "largest_move_of_a_host_atom_angstrom": {"within 5 Å": 0.41, "beyond": 0.09}, "hirshfeld_spins": {"N15": 0.53, "Cl293": 0.28}, "hyperfine_couplings_MHz": [{"atom": "Cl293", "isotope": "Cl-35", "isotropic": 82.7, "principal_values": [24.9, 25.4, 197.8]}, {"atom": "N15", "isotope": "N-14", "isotropic": 46.9, "principal_values": [15.5, 15.9, 109.3]}, {"atom": "Al30", "isotope": "Al-27", "isotropic": -26.3, "principal_values": [-27.6, -26.7, -24.5]}, {"atom": "N45", "isotope": "N-14", "isotropic": 7.7, "principal_values": [6.2, 6.2, 10.8]}], "localised_orbitals": [{"eV": 1.09, "spin": "up", "filling": 1.0, "share_on_the_near_atoms": 0.8, "largest_shares": {"N1": 0.26, "Cl293": 0.22, "N15": 0.17, "N171": 0.05}}, {"eV": 1.19, "spin": "down", "filling": 1.0, "share_on_the_near_atoms": 0.72, "largest_shares": {"N1": 0.57}}, {"eV": 1.25, "spin": "up", "filling": 1.0, "share_on_the_near_atoms": 0.8, "largest_shares": {"N1": 0.32, "Cl293": 0.19, "N15": 0.14, "N171": 0.05}}, {"eV": 3.83, "spin": "down", "filling": 0.0, "share_on_the_near_atoms": 0.91, "largest_shares": {"N15": 0.47, "Cl293": 0.25}}], "included_correction_for_periodic_images_eV": 0.11}, {"charge": "−2", "net_spin_moment_mu_B": 0, "atoms": [{"atom": "Cl293", "bonds_angstrom": {"Si216": 2.192}, "iao_charge": -0.3}, {"atom": "N15", "bonds_angstrom": {"Al30": 1.789, "Al22": 1.813, "Ga29": 1.828}, "bond_angles_degrees": [116.6, 117.1, 118.7], "iao_charge": -1.08, "iao_charge_in_the_clean_stack": -0.94}], "new_bonds_angstrom": {"Si216–Cl293": 2.19}, "largest_move_of_a_host_atom_angstrom": {"within 5 Å": 0.71, "beyond": 0.55}, "localised_orbitals": [{"eV": 1.38, "spin": "both", "filling": 1.0, "share_on_the_near_atoms": 0.82, "largest_shares": {"N15": 0.53}}, {"eV": 1.47, "spin": "both", "filling": 1.0, "share_on_the_near_atoms": 0.75, "largest_shares": {"N1": 0.55}}], "included_correction_for_periodic_images_eV": 0.38}], "higher_forms_with_the_passivant": {"charge −1": {"r²SCAN": [{"eV_higher": 0.04, "net_spin_moment_mu_B": 1, "new_bonds_angstrom": {"Al22–Cl293": 2.46}}]}}, "charges_tried_and_not_held_with_the_passivant": {"r²SCAN": {"+2": "a hole lay in the stack's own filled states, wholly or in part", "+1": "a hole lay in the stack's own filled states, wholly or in part", "−3": "the charge or a change of bonds went elsewhere in the stack", "−4": "the charge or a change of bonds went elsewhere in the stack"}}, "run_times": ["r²SCAN relaxation in our DFT code, 6 runs (291 to 292 atoms): 58 to 678 s each on 16 vCPUs (AMD EPYC).", "search of the defect's forms with the learned potential PET-MAD, 3 runs (291 to 292 atoms): 296 to 467 s each on 16 vCPUs (AMD EPYC, Intel Xeon).", "r²SCAN single point with a search for lower states in our DFT code, 3 runs (291 to 292 atoms): 137 to 229 s each on 16 vCPUs (AMD EPYC).", "r²SCAN rough single points on the proposed forms in our DFT code, 4 runs (291 to 292 atoms): 42 to 178 s each on 16 vCPUs (AMD EPYC, AMD EPYC 9755).", "HSE06 relaxation in our DFT code (292 atoms): 342 s on 16 vCPUs (AMD EPYC).", "HSE06 single point with a search for lower states in our DFT code, 4 runs (291 to 292 atoms): 37 to 307 s each on one H200.", "HSE06 relaxation in our DFT code, 3 runs (291 atoms): 23 to 34 s each on one H200.", "HISS single point with a search for lower states in our DFT code, 3 runs (291 to 292 atoms): 59 to 66 s each on one H200.", "TASK single point with a search for lower states in our DFT code, 3 runs (291 to 292 atoms): 134 to 638 s each on 16 vCPUs (AMD EPYC, Intel Xeon).", "r²SCAN relaxation in our DFT code, 24 runs (292 atoms): 13 to 47 s each on one H100.", "relaxations with a learned potential, and not DFT, 6 runs (292 atoms): 10 to 18 s each on one shared H100.", "r²SCAN single point with a search for lower states in our DFT code, 3 runs (292 atoms): 13 to 27 s each on one H100.", "HSE06 relaxation in our DFT code, 3 runs (292 atoms): 19 to 28 s each on one H100.", "HSE06 single point with a search for lower states in our DFT code, 3 runs (292 atoms): 39 to 42 s each on one H100.", "HISS single point with a search for lower states in our DFT code, 3 runs (292 atoms): 54 to 66 s each on one H100.", "TASK single point with a search for lower states in our DFT code, 3 runs (292 atoms): 13 to 19 s each on one H100."]}